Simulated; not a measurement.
{"formula": "Dy2Zn17", "space_group": "R-3m", "property": "Bader charges", "method": {"name": "r²SCAN, with Bader's analysis of the density", "program": "our DFT code", "known_error": "In our tests on ten compounds of lanthanides with 4f in the core, our DFT code's charge on the lanthanide was 0.03 to 0.08 e higher than VASP's, and no other element's differed by more."}, "notes": ["Sites are numbered by element in the order of the structure's list, and are given only where an element's atoms differ by 0.05 e or more.", "A Bader charge is not an oxidation state: in a salt it's usually smaller, and in an alloy it also counts how the atoms share the space.", "Our own script averages the atoms' charges, and gives any maximum of the density on a bond between two like atoms of a non-metal or metalloid to those atoms.", "Electrons between the atoms, as in an electride, count as an atom's unless the density has a maximum there.", "The remaining notes are on the crystal's structure and ground state.", "Dy is calculated as trivalent, with its 4f electrons held in the core, so their moment and levels are left out. Its PAW file is pslibrary's, regenerated with an added f projector that was set by agreement with VASP."], "values": {"mean_charges_e": {"Dy": 1.52, "Zn": -0.18}, "charges_of_unlike_sites_e": {"Zn1": -0.13, "Zn2": -0.14, "Zn3": -0.18, "Zn4": -0.21}, "mean_basin_volumes_Å3": {"Dy": 17.5, "Zn": 15.1}}, "structure": {"cell": {"a": 8.838, "c": 12.956}, "sites": [["Dy", "6c", 0, 0, 0.3351], ["Zn", "6c", 0, 0, 0.0993], ["Zn", "9d", 0.5, 0, 0.5], ["Zn", "18f", 0.2962, 0, 0], ["Zn", "18h", 0.1624, 0.8376, 0.4864]], "relaxed_in": "r²SCAN", "starting_structure": "a measured one from the Crystallography Open Database"}, "ground_state": {"method": "r²SCAN", "program": "our DFT code", "energy_above_hull_meV_per_atom": 0, "magnetic_order_without_4f_moments": "none"}, "run_times": {"this_property": ["Our DFT code, r²SCAN single point with Bader charges (19 atoms, 400 k-points): 23 s on 16 vCPUs (AMD EPYC)."]}}